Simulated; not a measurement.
{"formula": "La2Co3RuAs4", "space_group": "P-4m2", "property": "relaxed structure and formation energy", "method": {"name": "r²SCAN", "program": "dft", "known_error": "On magnetic metals in our tests, it missed measured formation enthalpies by 0.08 eV per atom and volumes by 2% on average. Its competing phases and elements may have used any of our builds. Put on one zero, their energies agreed within 0.13 meV per atom in nine of ten, but about one magnetic run in fifty ended in another state."}, "notes": ["A learned potential took the relaxation's first steps, and DFT finished it. No distortion of lower symmetry was looked for, except any that an order of spins or orbitals brings, so the crystal may be unstable against one.", "The hull is built from a list of measured and predicted phases of these elements, in the same method. Most of those were relaxed by a learned potential and then loosely by DFT, which in a few left the potential's cell as it was.", "In our tests the cohesive energies of 22 transition metals missed by 0.4 eV per atom on average, and a compound carries its elements' errors in proportion.", "The states at the Fermi level are averaged over about 0.1 eV.", "A label such as Co1 counts that element's sites, in the structure's order.", "Our list of phases has no other structure of this formula, so none was compared.", "r²SCAN puts the magnetic metals Cr, Fe and Co too low in energy beside many of their compounds, so one that has been made can seem unstable, most of all where that element is among its competing phases. In our tests, the formation energies of CoSb, Co₂P, Zr₂Co, HfCo₂, FeGe, FeSi and Cr₃Si lay about 0.1 to 0.2 eV per atom above measured ones, but those of Pt's alloys with Cr or Fe (CrPt₃, FePt, FePt₃ and Fe₃Pt) lay about as far below.", "r²SCAN can give a metal moments that are too large, or that the real one lacks, and can choose the wrong order."], "values": {"formation_energy_eV_per_atom": -0.755, "energy_above_hull_meV_per_atom": 116, "cohesive_energy_eV_per_atom": 4.74, "band_gap_eV": 0.0, "states_at_fermi_level_per_eV_per_atom": 0.52, "unenhanced_sommerfeld_coefficient_mJ_per_K2_per_mol_of_atoms": 1.23, "density_g_per_cm3": 8.36, "volume_Å3_per_atom": 17.0, "magnetic_order": "antiferromagnetic", "kind_of_order_is_decided_in_this_method": true, "net_moment_μB_per_formula_unit": 0.0, "dimensions_of_bonding": 3, "is_polar": false, "nearest_neighbours_Å": {"Co–As": 2.35, "Ru–As": 2.48, "La–As": 3.13}, "neighbours": {"La": "8 As (4 at 3.13 and 4 at 3.20 Å), 7 Co (4 at 3.23, 2 at 3.25 and 1 at 3.37 Å) and 2 Ru at 3.25 Å [1 more As at 3.79 Å]", "Co1": "4 As at 2.48 Å, 4 Ru at 2.98 Å and 4 La at 3.25 Å [CoAs₄ tetrahedron, angles 106 to 116°]", "Co2": "5 As (4 at 2.35 and 1 at 2.42 Å) and 5 La (4 at 3.23 and 1 at 3.37 Å) [distorted CoAs₅ square pyramid]", "Ru": "4 As at 2.48 Å, 4 Co at 2.98 Å and 4 La at 3.25 Å [RuAs₄ tetrahedron, angles 106 to 116°]", "As1 and As2": "4 Co at 2.35 Å and 4 La at 3.13 Å", "As3": "3 Co (1 at 2.42 and 2 at 2.48 Å), 2 Ru at 2.48 Å and 4 La at 3.20 Å"}, "shortest_distances_of_other_pairs_Å": {"Co–Co": 3.65}, "lowest_mixture_of_other_formulas": [{"formula": "LaAs", "space_group": "Fm-3m", "share_of_atoms": 0.4, "formation_energy_eV_per_atom": -1.838, "structure_is_from": "the Materials Project"}, {"formula": "RuAs2", "space_group": "Pnnm", "share_of_atoms": 0.3, "formation_energy_eV_per_atom": -0.451, "structure_is_from": "the Materials Project"}, {"formula": "Co", "share_of_atoms": 0.3}], "energy_above_that_mixture_meV_per_atom": 116}, "structure": {"cell": {"a": 4.212, "c": 9.582}, "sites": [["La", "2g", 0, 0.5, 0.2587], ["Co", "1a", 0, 0, 0], ["Co", "2g", 0, 0.5, 0.6099], ["Ru", "1b", 0.5, 0.5, 0], ["As", "1c", 0.5, 0.5, 0.5], ["As", "1d", 0, 0, 0.5], ["As", "2g", 0, 0.5, 0.8627]], "relaxed_in": "r²SCAN", "before_relaxation": {"source": "a calculated one from the Alexandria database", "space_group": "P-4m2", "cell": {"a": 4.217, "c": 9.663}, "sites": [["La", "2g", 0, 0.5, 0.2581], ["Co", "1a", 0, 0, 0], ["Co", "2g", 0, 0.5, 0.6132], ["Ru", "1b", 0.5, 0.5, 0], ["As", "1c", 0.5, 0.5, 0.5], ["As", "1d", 0, 0, 0.5], ["As", "2g", 0, 0.5, 0.8625]]}}, "notes_on_the_results": {"notes": ["Through its 8 As, La shares faces with 4 La and 5 Co, edges with 4 La, 2 Co and 2 Ru, and corners with 4 La, 8 Co and 4 Ru. Through its 4 As, Co1 shares edges with 4 La and 4 Ru, and corners with 8 La and 8 Co (Co–As–Co 116 to 122°). Through its 5 As, Co2 shares faces with 5 La, edges with 4 Co, and corners with 4 La, 6 Co (Co–As–Co 122 to 127°) and 2 Ru. Through its 4 As, Ru shares edges with 4 La and 4 Co, and corners with 8 La, 4 Co and 4 Ru (Ru–As–Ru 116°).", "The formation energy is relative to double hcp La, ferromagnetic fcc Co (lower in r²SCAN than its usual form), hcp Ru and black As (not its usual form)."]}, "run_times": {"relaxation_and_ground_state": ["The learned potential PET-OMat, first guess at the structure, which DFT may not use (10 atoms): 10 s on 4 vCPUs (AMD EPYC).", "r²SCAN single point, 6 runs (10 atoms): from 14 s (256 k-points, light settings) to 56 s (256 k-points, spin-polarised, light settings) on 4 vCPUs (AMD EPYC), summing to 3.2 min.", "r²SCAN single point, 5 runs (20 atoms, spin-polarised): from 23 s (128 k-points, light settings) to 97 s (288 k-points) on 16 vCPUs (AMD EPYC), summing to 4.1 min.", "r²SCAN relaxation, 3 runs: from 12 s (10 atoms, 256 k-points, 5 steps) to 69 s (20 atoms, 126 k-points, spin-polarised, 5 steps) on 16 vCPUs (AMD EPYC), summing to 94 s.", "r²SCAN single point with band energies (20 atoms, 288 k-points, bands at 146 k-points, spin-polarised): 3.0 min on 16 vCPUs (AMD EPYC).", "Together these used 2.5 vCPU-hours."]}}